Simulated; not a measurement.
{"formula": "ZnTe", "space_group": "F-43m", "property": "a dopant's or impurity's charge states, levels and formation energy", "of": {"defect": "interstitial Pt"}, "series": ["Guests between the atoms in ZnTe (F-43m)", "Pt between the atoms in different crystals"], "results": {"r²SCAN+rVV10": {"method": {"name": "r²SCAN+rVV10 supercell at one k-point, searched from several starting structures in PBEsol, with more supplied afterwards, corrected for its size, and set against HSE06's band edges, with the energies of the states that are stable or nearly so from a larger supercell of 128 atoms", "program": "VASP 6.6.1 for the supercells and the alignment of the band edges, and our DFT code for the host's permittivities, gap in HSE06 and competing phases, with our own scripts for the search, the relaxations and the size correction", "known_error": "As it's run here, against 10 measured levels of interstitials (all in Si or Ge), this method was 0.08 eV off on average, or 7% of the gap (18% at worst), where guessing mid-gap is 27% off. Any that it didn't find in the gap (2) count as at its edge. That passed our mark. As it's run here, against 33 measured levels of 4d and 5d metals on a site (21 in Si or Ge), this method was 0.18 eV off on average, or 14% of the gap (35% at worst), and mostly too high, where guessing mid-gap is 26% off. Any that it didn't find in the gap (5) count as at its edge. That passed our mark. The tests of the method as it's run here weren't blind: the calculation, and our rules for which values count, were refined after results on those cases had been seen, though nothing was fitted to them. Formation energies were checked only for 8 interstitial 3d metals in Si, and were 0.43 eV (16%) from measured ones on average, and mostly too low.", "formation_energies": "They are VASP's, all lowered by 0.02 eV, which is our DFT code's difference from it on single points at a charge of 0, each with its own elements. That is because VASP's PAW files here are lighter."}, "values": {"host_band_gap_in_HSE06_eV": 2.32, "stable_charges": [1, 0, -1, -2], "transition_levels": [{"charges": "+1/0", "above_valence_band_eV": 0.33, "below_conduction_band_eV": 2.0}, {"charges": "0/-1", "above_valence_band_eV": 2.23, "below_conduction_band_eV": 0.1}, {"charges": "-1/-2", "above_valence_band_eV": 2.3, "below_conduction_band_eV": 0.03}], "formation_energy_with_fermi_level_at_valence_band_top_eV": {"+2": 2.02, "+1": 1.72, "0": 2.04, "-1": 4.27, "-2": 6.57}, "formation_energy_with_fermi_level_in_mid_gap_eV": 2.04, "growth_for_these_energies": {"favours_the_defect": "most", "chemical_potentials_from_elements_at_0_K_eV": {"Pt": -0.55}, "in_equilibrium_with": ["solid PtTe₂ from the Materials Project", "solid PtZn from the Materials Project"]}, "unpaired_electrons": {"+1": 1, "0": 0, "-1": 1, "-2": 0}, "capture_of_a_carrier": {"charge_before": 1, "captures": "electron", "zero_phonon_line_eV": 2.0, "relaxation_energy_eV": 0.11, "mean_phonon_energy_meV": null, "huang_rhys_factor": null, "classical_barrier_to_nonradiative_capture_eV": null, "emission_peak_if_radiative_eV": 1.89, "emission_width_at_300_K_eV": 0.18}}, "bader_charges": {"method": "Bader's partition of r²SCAN+rVV10's density in our DFT code, on VASP's structures and spins, in units of e. They are usually much smaller than formal charges.", "by_the_cell's_charge": {"+1": {"guest": -0.55, "nearest_neighbours": [{"element": "Zn", "count": 3, "mean_charge": 0.62, "in_the_perfect_crystal": 0.6}, {"element": "Te", "count": 3, "mean_charge": -0.38, "in_the_perfect_crystal": -0.6}]}, "0": {"guest": -0.61, "nearest_neighbours": [{"element": "Zn", "count": 3, "mean_charge": 0.62, "in_the_perfect_crystal": 0.6}, {"element": "Te", "count": 3, "mean_charge": -0.46, "in_the_perfect_crystal": -0.6}]}, "−1": {"guest": -0.8, "nearest_neighbours": [{"element": "Zn", "count": 4, "mean_charge": 0.62, "in_the_perfect_crystal": 0.6}, {"element": "Te", "count": 3, "mean_charge": -0.51, "in_the_perfect_crystal": -0.6}]}, "−2": {"guest": -0.92, "nearest_neighbours": [{"element": "Zn", "count": 4, "mean_charge": 0.61, "in_the_perfect_crystal": 0.6}, {"element": "Te", "count": 2, "mean_charge": -0.54, "in_the_perfect_crystal": -0.6}]}}}, "second_code": {"method": "Our DFT code repeated the stable states in r²SCAN+rVV10 as single points on VASP's structures and spins, with its own PAW files and its own energies of the elements. It then searched each for a lower electronic state, with the spin free and the atoms held. The structures, the band edges, any change in a larger supercell and any hydrogen-like estimate are taken from the first calculation, so those aren't checked.", "levels_above_valence_band": {"(+1/0)": {"VASP_eV": 0.33, "dft_eV": 0.33, "difference_as_percent_of_the_gap": 0.2}, "(0/−1)": {"VASP_eV": 2.23, "dft_eV": 2.23, "difference_as_percent_of_the_gap": 0.2}, "(−1/−2)": {"VASP_eV": 2.3, "dft_eV": 2.29, "difference_as_percent_of_the_gap": -0.4}}, "formation_energy_from_the_elements_in_mid_gap": {"VASP_eV": 1.51, "dft_eV": 1.49, "difference_as_percent": -1.1}, "search_by_charge": {"+1": "It found no state more than 0.05 eV lower.", "0": "It found no state more than 0.05 eV lower.", "−1": "It found no state more than 0.05 eV lower.", "−2": "It found no state more than 0.05 eV lower."}}, "g0w0": {"method": "Our DFT code ran G₀W₀ from r²SCAN, without spin–orbit coupling, on the host's own cell, with a k-mesh of 4×4×4, and on the defect's closed shells, with the supercell's 54 sites and one k-point. A closed shell's quasiparticle gives the level with the atoms held, and our own code corrects that for the cell's size, taking its charge as a point. VASP's energy of the relaxation that follows is added where an electron leaves, and subtracted where one arrives. A level that takes several electrons at once is the mean of its steps. These levels weren't converged in the cell's size or checked against measurements, and a d or f level can depend strongly on the functional from which G₀W₀ starts.", "host's_gap_eV": 2.53, "levels": {"(+1/0)": {"r²SCAN+rVV10's_level_as_percent_of_HSE06's_gap": 14, "G₀W₀'s_level_above_its_valence_band_eV": 0.3, "as_percent_of_its_gap": 12, "steps": [{"from_charge": 0, "to_charge": 1, "G₀W₀'s_level_with_the_atoms_held_eV": 0.21, "r²SCAN+rVV10's_relaxation_energy_eV": 0.11, "change_in_a_larger_supercell_eV": -0.02}]}, "(0/−1)": {"r²SCAN+rVV10's_level_as_percent_of_HSE06's_gap": 96, "G₀W₀'s_level_above_its_valence_band_eV": 2.52, "as_percent_of_its_gap": 99, "steps": [{"from_charge": 0, "to_charge": -1, "G₀W₀'s_level_with_the_atoms_held_eV": 3.19, "r²SCAN+rVV10's_relaxation_energy_eV": 0.59, "change_in_a_larger_supercell_eV": -0.08}]}, "(−1/−2)": {"r²SCAN+rVV10's_level_as_percent_of_HSE06's_gap": 99, "G₀W₀'s_level_above_its_valence_band_eV": 2.5, "as_percent_of_its_gap": 99, "steps": [{"from_charge": -2, "to_charge": -1, "G₀W₀'s_level_with_the_atoms_held_eV": 2.31, "r²SCAN+rVV10's_relaxation_energy_eV": 0.29, "change_in_a_larger_supercell_eV": -0.11}]}}}}, "HSE06": {"method": {"name": "HSE06 supercell at one k-point, with the atoms relaxed from where r²SCAN+rVV10 left them after a search in PBEsol, and from the structures that were supplied afterwards, and corrected for its size, with r²SCAN+rVV10's changes of energy in a larger supercell of 128 atoms", "program": "Our DFT code, after the semilocal runs in VASP 6.6.1, with our own scripts for the search, the relaxations and the size correction", "known_error": "As it's run here, against 9 measured levels of interstitials (all in Si or Ge), this method was 0.13 eV off on average, or 12% of the gap (28% at worst), where guessing mid-gap is 26% off. Any that it didn't find in the gap (2) count as at its edge. That missed our pass mark, since it lacked over a fifth of the levels. It gave no value for 1 more. As it's run here, against 33 measured levels of 4d and 5d metals on a site (21 in Si or Ge), this method was 0.12 eV off on average, or 10% of the gap (32% at worst), and mostly too high, where guessing mid-gap is 26% off. Any that it didn't find in the gap (6) count as at its edge. That passed our mark. The tests of the method as it's run here weren't blind: the calculation, and our rules for which values count, were refined after results on those cases had been seen, though nothing was fitted to them."}, "values": {"host_band_gap_eV": 2.32, "stable_charges": [1, 0], "transition_levels": [{"charges": "+1/0", "above_valence_band_eV": 0.21, "below_conduction_band_eV": 2.11}]}}, "DD-RSH-CAM": {"method": {"name": "DD-RSH-CAM supercell at one k-point, with the atoms relaxed from where r²SCAN+rVV10 left them after a search in PBEsol, and from the structures that were supplied afterwards, and corrected for its size, with r²SCAN+rVV10's changes of energy in a larger supercell of 128 atoms", "program": "Our DFT code, after the semilocal runs in VASP 6.6.1, with our own scripts for the search, the relaxations and the size correction", "known_error": "As it's run here, against 9 measured levels of interstitials (all in Si or Ge), this method was 0.23 eV off on average, or 20% of the gap (54% at worst), and mostly too high, where guessing mid-gap is 26% off. Any that it didn't find in the gap (2) count as at its edge. That missed our pass mark, since it lacked over a fifth of the levels. It gave no value for 1 more. As it's run here, against 31 measured levels of 4d and 5d metals on a site (21 in Si or Ge), this method was 0.17 eV off on average, or 13% of the gap (32% at worst), and mostly too high, where guessing mid-gap is 25% off. Any that it didn't find in the gap (6) count as at its edge. That passed our mark. It gave no value for 2 more. The tests of the method as it's run here weren't blind: the calculation, and our rules for which values count, were refined after results on those cases had been seen, though nothing was fitted to them."}, "values": {"host_band_gap_eV": 2.81, "stable_charges": [1, 0, -2], "further_charges_may_be_stable": true, "transition_levels": [{"charges": "+1/0", "above_valence_band_eV": 0.34, "below_conduction_band_eV": 2.47}, {"charges": "0/-2", "below_conduction_band_eV": 0.13}], "capture_of_a_carrier": {"charge_before": 1, "captures": "electron", "zero_phonon_line_eV": 2.47, "relaxation_energy_eV": 0.17, "mean_phonon_energy_meV": 20, "huang_rhys_factor": 8.7, "classical_barrier_to_nonradiative_capture_eV": 7.56, "emission_peak_if_radiative_eV": 2.29, "emission_width_at_300_K_eV": 0.23}}}}, "formation_energy_from_the_elements_in_mid_gap": {"about": "The guest comes from its element at 0 K, and any atom that it replaces returns to its own, so no compound limits their chemical potentials. The Fermi level is in the middle of HSE06's gap, and each method has its own lowest charge there. The elements have r²SCAN's structures and magnetic orders in each method, but for weak moments and moves worth under 0.05 eV, and any change that r²SCAN found in a larger supercell is added in each, unless the notes on HSE06 say otherwise. Unless it's noted otherwise, the r²SCAN and rev-vdW-DF2 values are VASP's, shifted by our DFT code's difference from it on single points in r²SCAN. The HSE06 value comes from the same code and supercells as its levels, with no dispersion forces. The rev-vdW-DF2 value comes from single points in VASP on r²SCAN's structures and spins, at each charge within 0.5 eV of the lowest in r²SCAN. HSE06's and rev-vdW-DF2's formation energies haven't been checked against measurements. HSE06's value rests on elemental Pt, and a hybrid is poorly suited to a metal with partly filled d bands.", "r²SCAN+rVV10": {"program": "VASP, shifted towards our DFT code", "charge": 0, "energy_eV": 1.49}, "HSE06": {"program": "our DFT code", "charge": 0, "energy_eV": 1.24, "by_charge_with_fermi_level_at_valence_band_top_eV": {"+1": 1.03, "0": 1.24}}, "rev-vdW-DF2": {"program": "VASP, shifted towards our DFT code", "charge": 0, "energy_eV": 1.56}, "agreement": {"on_the_sign": "they agree", "spread_eV": 0.32, "spread_as_percent_of_the_mean_size": 22}}, "explaining_quantities": {"about": "These are for the first supercell, and the charges that came out stable, except those whose energy is only an estimate. Each functional relaxes from the last one's structure, and stops once it's predicted to gain under 8 meV more (16 in r²SCAN, after its first step), so distances may be a few hundredths of an Å off its own minimum, or still the last one's. One k-point can split bonds that should be equal, by as much as 6% for a soft centre in a narrow gap, and so a splitting of that size doesn't show a real distortion. A guest's move off its site may be false too. Orbitals are Kohn–Sham ones at the supercell's one k-point, which misses the band edges, and count from that functional's own valence-band top with no correction for the cell's charge, so they aren't transition levels. The nearest atoms needn't all be bonded.", "host_band_edges_on_r²SCAN+rVV10's_structure_with_the_mean_potentials_aligned": {"r²SCAN+rVV10": {"valence_band_top_eV": 0.0, "conduction_band_bottom_eV": 1.84}, "HSE06": {"valence_band_top_eV": -0.28, "conduction_band_bottom_eV": 2.05}}, "host_static_permittivity_in_r²SCAN_principal_values": [10.3, 10.3, 10.3], "r²SCAN+rVV10": {"moments_and_shares": "within VASP's atomic spheres", "by_charge": {"+1": {"no_atom_moved_in_this_functional": true, "nearest_atoms_Å": {"Zn": [2.55, 2.6, 2.61], "Te": [2.64, 2.65, 2.7]}, "largest_move_of_a_host_atom_Å": 0.18, "the_cell's_moment_μB": 1, "moment_on_the_guest_μB": 0.18, "highest_filled_orbital": {"eV": -0.02, "percent_on_the_guest": 10}, "lowest_empty_orbital": {"eV": 0.19, "percent_on_the_guest": 25}}, "0": {"no_atom_moved_in_this_functional": true, "nearest_atoms_Å": {"Zn": [2.5, 2.58, 2.6], "Te": [2.66, 2.67, 2.72]}, "largest_move_of_a_host_atom_Å": 0.21, "the_cell's_moment_μB": 0, "highest_filled_orbital": {"eV": 0.19, "percent_on_the_guest": 26}, "lowest_empty_orbital": {"eV": 2.41, "percent_on_the_guest": 20}}, "-1": {"nearest_atoms_Å": {"Zn": [2.51, 2.51, 2.55, 2.56], "Te": [2.73, 2.74, 2.82]}, "largest_move_of_a_host_atom_Å": 1.22, "the_cell's_moment_μB": 1, "moment_on_the_guest_μB": 0.17, "highest_filled_orbital": {"eV": 1.55, "percent_on_the_guest": 29}, "lowest_empty_orbital": {"eV": 1.88, "percent_on_the_guest": 28}}, "-2": {"nearest_atoms_Å": {"Zn": [2.42, 2.46, 2.48, 2.48], "Te": [2.7, 2.7]}, "largest_move_of_a_host_atom_Å": 1.31, "the_cell's_moment_μB": 0, "highest_filled_orbital": {"eV": 1.54, "percent_on_the_guest": 26}, "lowest_empty_orbital": {"eV": 2.66, "percent_on_the_guest": 2}}}}, "HSE06": {"moments_and_shares": "Hirshfeld's and Voronoi's, in our DFT code", "by_charge": {"+1": {"nearest_atoms_Å": {"Zn": [2.59, 2.63, 2.64], "Te": [2.61, 2.63]}, "largest_move_of_a_host_atom_Å": 0.2, "the_cell's_moment_μB": 1, "moment_on_the_guest_μB": 0.25, "highest_filled_orbital": {"eV": -0.06, "percent_on_the_guest": 6}, "lowest_empty_orbital": {"eV": 0.55, "percent_on_the_guest": 22}}, "0": {"no_atom_moved_in_this_functional": true, "nearest_atoms_Å": {"Zn": [2.5, 2.58, 2.6], "Te": [2.66, 2.67, 2.72]}, "largest_move_of_a_host_atom_Å": 0.21, "the_cell's_moment_μB": 0, "highest_filled_orbital": {"eV": 0.16, "percent_on_the_guest": 16}, "lowest_empty_orbital": {"eV": 2.96, "percent_on_the_guest": 14}}}}, "DD-RSH-CAM": {"moments_and_shares": "Hirshfeld's and Voronoi's, in our DFT code", "by_charge": {"+1": {"nearest_atoms_Å": {"Zn": [2.6, 2.64, 2.65], "Te": [2.61, 2.63, 2.67]}, "largest_move_of_a_host_atom_Å": 0.2, "the_cell's_moment_μB": 1, "moment_on_the_guest_μB": 0.27, "highest_filled_orbital": {"eV": -0.08, "percent_on_the_guest": 4}, "lowest_empty_orbital": {"eV": 0.84, "percent_on_the_guest": 23}}, "0": {"nearest_atoms_Å": {"Zn": [2.52, 2.6, 2.62], "Te": [2.65, 2.66, 2.7]}, "largest_move_of_a_host_atom_Å": 0.19, "the_cell's_moment_μB": 0, "highest_filled_orbital": {"eV": 0.16, "percent_on_the_guest": 15}, "lowest_empty_orbital": {"eV": 3.37, "percent_on_the_guest": 13}}, "-2": {"nearest_atoms_Å": {"Zn": [2.44, 2.47, 2.48, 2.48], "Te": [2.65, 2.66, 3.01]}, "largest_move_of_a_host_atom_Å": 1.33, "the_cell's_moment_μB": 0, "highest_filled_orbital": {"eV": 1.87, "percent_on_the_guest": 16}, "lowest_empty_orbital": {"eV": 3.6, "percent_on_the_guest": 1}}}}}, "structure": {"host": {"relaxed_in": "r²SCAN+rVV10", "relaxed_by": "our DFT code", "cell": {"a": 6.081}, "sites": [["Zn", "4a", 0, 0, 0], ["Te", "4c", 0.25, 0.25, 0.25]], "starting_structure": "a measured one from the Crystallography Open Database"}, "defect_in_r²SCAN+rVV10": {"supercell_vectors_Å": [[9.122, 0.0, -9.122], [0.0, 9.122, -9.122], [9.122, 9.122, 0.0]], "the_16_nearest_atoms_from_the_guest_by_charge_Å": {"+1": [["Zn", 0.75, -2.33, -0.71], ["Zn", -2.39, 0.8, -0.63], ["Zn", 0.65, 0.79, 2.4], ["Te", -0.84, -0.77, -2.38], ["Te", 2.39, -0.77, 0.85], ["Te", -0.83, 2.42, 0.85], ["Te", 2.19, 2.25, -2.18], ["Zn", 0.71, 0.82, -3.79], ["Zn", 3.81, 0.82, -0.69], ["Te", -0.81, -3.8, 0.83], ["Zn", -2.31, -2.24, 2.33], ["Zn", 0.72, 3.87, -0.7], ["Te", -3.88, -0.77, 0.84], ["Te", -0.82, -0.77, 3.9], ["Te", 2.25, -3.81, -2.23], ["Te", -3.84, 2.28, -2.22]], "0": [["Zn", 0.74, -2.28, -0.72], ["Zn", -2.35, 0.82, -0.69], ["Zn", 0.71, 0.8, 2.37], ["Te", -0.9, -0.73, -2.4], ["Te", 2.4, -0.72, 0.91], ["Te", -0.82, 2.44, 0.87], ["Te", 2.18, 2.25, -2.16], ["Zn", 0.7, 0.8, -3.78], ["Zn", -2.3, -2.22, 2.32], ["Te", -0.8, -3.78, 0.82], ["Zn", 3.81, 0.81, -0.68], ["Zn", 0.72, 3.88, -0.69], ["Te", -3.86, -0.72, 0.83], ["Te", -0.8, -0.73, 3.89], ["Te", 2.24, -3.76, -2.22], ["Te", -3.85, 2.32, -2.21]], "-1": [["Zn", 0.92, -2.16, -0.89], ["Zn", -1.47, -1.39, 1.49], ["Zn", -2.22, 0.96, -0.82], ["Zn", 0.82, 0.94, 2.23], ["Te", -0.69, -0.57, -2.57], ["Te", 2.58, -0.57, 0.71], ["Te", -0.69, 2.64, 0.7], ["Te", -0.6, -3.71, 0.61], ["Te", -3.81, -0.54, 0.67], ["Te", -0.66, -0.55, 3.83], ["Te", 2.34, 2.43, -2.33], ["Zn", 0.86, 0.98, -3.95], ["Zn", 3.97, 0.98, -0.84], ["Zn", 0.86, 4.05, -0.84], ["Te", 2.43, -3.61, -2.43], ["Zn", -2.26, -2.16, -3.91]], "-2": [["Zn", 1.49, -1.17, -1.51], ["Zn", -0.88, -2.12, 0.89], ["Zn", 2.21, 0.95, 0.59], ["Zn", -0.58, 0.97, -2.21], ["Te", -2.59, -0.4, -0.64], ["Te", 0.63, -0.41, 2.59], ["Te", 0.77, 2.85, -0.76], ["Te", 0.67, -3.57, -0.68], ["Te", 3.93, -0.47, -0.82], ["Te", 0.8, -0.44, -3.95], ["Te", -2.31, 2.62, 2.31], ["Zn", -0.86, 1.15, 3.96], ["Zn", -3.96, 1.15, 0.86], ["Zn", -0.78, 4.19, 0.79], ["Zn", -3.83, -1.95, -2.25], ["Zn", 2.27, -1.95, 3.84]]}}}, "notes": {"on all the methods": ["Charges from +4 to −2 were calculated, in a supercell of 54 atoms whose images lie 12.9 Å apart. There, at one mean-value k-point, away from Γ, VASP relaxed 168 defect structures with PBEsol, and then, with r²SCAN+rVV10, the best at each charge that the defect held. A relaxation stops, often at its first step in the second functional, once it is predicted to gain under 4 meV more in the first or 8 meV in the second (16 after its first step), and that gain is counted. One that runs out of steps may have up to 50 meV left. The size correction (after Kumagai and Oba) uses a static permittivity of 10.3. Of the structures in PBEsol, 132 began from random places, at charges of +3, +2, +1, 0, −1 and −2. An earlier best structure at each such charge was also relaxed further in PBEsol, towards a tolerance of 0.2 meV. Where PBEsol left other forms near the best there, the lowest few were relaxed in r²SCAN+rVV10 too. Last, five in PBEsol began from the best structure of a nearby charge. That stage found no clearly lower state that is counted. Afterwards the best structure was relaxed again in r²SCAN+rVV10 with another net moment: 0 μB at +2. Such starting structures were picked by the spins that the search, a hybrid or a second code had found in a first pass, by close d orbitals, or by the next charge's new spin. That gave a lower state, in the first supercell by 0.19 eV at +2 (from 2 to 0 μB). After all that, one more structure was supplied, since other runs of ours suggested a lower state or a further stable charge. At +2 there was one from an earlier pass of this study, which only a hybrid had reached. That one was relaxed in r²SCAN+rVV10 in the first supercell and, if it was sound there, in the larger one, which decides. At +2 it gave no clearly lower state that is counted in r²SCAN+rVV10.", "But for what was supplied, only its likeliest places and some random ones were calculated, so a lower one may have been missed.", "A guest that takes a host atom's site, and leaves that atom between the others, can count as this defect too, but the search often misses such forms. The values aren't compared with those of the two as separate defects, which may cost less.", "Only the nearest neighbours are listed, so longer bonds may be left out.", "Every value leaves out spin–orbit coupling, which in r²SCAN+rVV10 narrows the host's gap by 0.27 eV (15%). It is strong in the 5d shell of Pt, so any level or spin that involves that shell is less sure.", "The host was relaxed with its symmetry kept. On a coarser k-mesh that both codes took, VASP's gap with the supercell's PAW files differs from our DFT code's in HSE06 by −0.140 eV (−6.0%), and in DD-RSH-CAM by −0.109 eV (−3.9%). The conduction-band bottom is set by our DFT code's gap, so depths below it from VASP's cells would change by as much against VASP's own.", "DD-RSH-CAM's share of exact exchange comes from the electronic permittivity in r²SCAN, and wasn't made self-consistent. Fitted to the screening in the random-phase approximation on r²SCAN's bands, its inverse range is 1.19 Å⁻¹.", "The search can still miss a lower structure. In 91 settled defects of a random sample, twelve further random starting structures at each charge that they held lowered the least energy at some Fermi level by over 0.1 eV in 11, in r²SCAN's first supercell. The median of those falls was 0.4 eV (17% of the gap), and the largest 1.9 eV. Counting unstable charges too, 27 of 424 states fell by over 0.1 eV. This record's search had one more round than was tested there, and how often that still misses a structure wasn't measured.", "To scale any error here, 0.1 eV is 4.3% of this crystal's gap in HSE06. The tests and other runs of ours that the methods' notes cite mostly used earlier builds of the programs."], "on r²SCAN+rVV10": ["Aligned by the mean electrostatic potential, HSE06's valence-band top lies 0.28 eV below r²SCAN+rVV10's, and its conduction-band bottom 0.21 eV above r²SCAN+rVV10's, whose gap is 1.84 eV with the supercell's settings. Unless it is said below, a deep level stays put while those edges move, so its depth changes by that edge's shift.", "With r²SCAN+rVV10, VASP also relaxed the states that are stable or nearly so in a larger supercell, of 128 atoms whose images lie 17.2 Å apart, and corrected them likewise. That changed their energies by +0.06 eV at +1, +0.05 eV at 0, −0.03 eV at −1 and −0.14 eV at −2. The results include those changes, while the structures and the relaxation that follows a capture are the first cell's. Any other charge takes the change of the nearest one that was repeated. Counting from the valence-band top, the first cell alone gave (+1/0) at 0.34 eV; (0/−1) at 2.31 eV. A still larger cell might move (−1/−2) by up to as much again, either way.", "At a charge of +1, with one unpaired electron and 53% of the atoms' spin on one Pt and two Te, it has 3 Zn at 2.55 to 2.61 Å and 3 Te at 2.64 to 2.70 Å. At a charge of 0, it has 3 Zn at 2.50 to 2.60 Å and 3 Te at 2.66 to 2.72 Å. At a charge of −1, with one unpaired electron, it has 4 Zn at 2.51 to 2.56 Å and 3 Te at 2.73 to 2.82 Å, and one Zn atom has moved 1.2 Å towards it. At a charge of −2, it has 4 Zn at 2.42 to 2.48 Å and 2 Te at 2.70 Å, and one Zn atom has moved 1.3 Å towards it.", "At a charge of +2 it or the atoms near it can rearrange, but the best such structure that was found misses being stable by 0.30 eV where it comes nearest: it has 4 Zn at 2.69 to 2.77 Å and 4 Te at 2.82 to 2.87 Å.", "From its element at 0 K, whatever else that would form, it costs 0.55 eV less.", "At a charge of +1 the defect can capture an electron from the conduction-band bottom, which frees 2.00 eV. The atoms then move, by 1.9 amu^½ Å in mass-weighted distance, and give 0.11 eV to phonons, so the emission peaks at 1.89 eV. Of that relaxation, 0.05 eV is the correction for the cell's size, mostly for the ions' polarisation beyond it. The motion and its forces are only those within the cell. They relax too little within the cell for the phonons' energy to be told from noise, but by a classical estimate the band is 0.18 eV wide at half its height at 300 K. As it came, that energy is 19 meV, for a Huang–Rhys factor of 5.8, which is only for information. The two states' parabolas cross 8.0 eV up, which is the classical barrier to capture without light. Any error in HSE06's gap passes into these energies. This isn't the light of a transition within Pt's own d or f shells, which wasn't calculated. With so little relaxation the barrier can't be told from noise either. In our tests of an earlier version of this method in GaN, emission peaks were 0.15 to 0.9 eV too low, or 4 to 26% of its gap.", "Where Pt has a partly filled d or f shell, its levels are less sure, since r²SCAN misplaces such a shell. That near the conduction-band bottom, and at so high a charge, (−1/−2) may not lie in the gap at all, given the error of the correction for the cell's size.", "These numbers aren't settled, and are only for information. With the Fermi level at the valence-band top, the formation energy came out at 3.51 eV at a charge of +4.", "At a charge of +3, where it isn't stable, the last carriers may be the band's own, which only so small a cell holds near the defect. The level (0/−1) lies inside r²SCAN's own conduction band, and would leave the gap if it moved with that edge to HSE06's. The level (−1/−2) lies inside r²SCAN's own conduction band, and would leave the gap if it moved with that edge to HSE06's. The charge −1 is stable by only 0.04 eV, which is within this method's error, so it may not be stable at all.", "The chemical potentials rest on energies at 0 K in r²SCAN+rVV10, by our DFT code, of the elements, the host and any competing phases, each relaxed within its symmetry and searched for lower magnetic states in small cells. Those phases were picked from lists of known and predicted crystals by earlier calculations and learned potentials' estimates, so one may have been missed. Unmeasured cells that seem to be only the host with a little of the guest weren't counted."], "on HSE06": ["Our DFT code then relaxed the perfect cell and ten of the defect's structures in HSE06, on the same lattice but without dispersion forces. The perfect cell's atoms hardly moved. The valence-band top is the perfect cell's highest level, moved by HSE06's step from its k-point to the true top, and the gap of 2.3 eV is HSE06's by our DFT code.", "At each structure's end our DFT code searched for a lower electronic state, with the net spin free. The atoms were held in that search, so it can miss a state that is lower only once they have moved. For the states that count it found none more than 0.03 eV lower.", "Last, this hybrid relaxed the defect straight from each supplied structure. At +2 that gave no clearly lower state that is counted.", "With r²SCAN+rVV10, VASP also relaxed the states that are stable or nearly so in a larger supercell, of 128 atoms whose images lie 17.2 Å apart, and corrected them likewise. That changed their energies by +0.06 eV at +1, +0.05 eV at 0, −0.03 eV at −1 and −0.14 eV at −2. HSE06 wasn't run in that cell, and its energies at those charges are given the same changes. A still larger cell might move a level by up to as much again, either way. Any other charge takes the change of the nearest one that was repeated. But the hybrid's state takes +0.11 eV at +2 instead, which is r²SCAN+rVV10's change for another of its structures or spins.", "No negative state was found to be stable in the gap (though the crossing (0/−1) lies only 0.08 eV inside the conduction band).", "Counting from the valence-band top, the study from r²SCAN+rVV10's energies, in the same gap, has (+1/0) at 0.33 eV; (0/−1) at 2.23 eV; (−1/−2) at 2.30 eV.", "At a charge of 0, it has 3 Zn at 2.50 to 2.60 Å and 3 Te at 2.66 to 2.72 Å.", "At a charge of −2 it can rearrange, but the best such structure that was found misses being stable by 0.14 eV where it comes nearest: it has 4 Zn at 2.43 to 2.48 Å and 2 Te at 2.67 Å, and one Zn atom has moved 1.3 Å towards it.", "The defect's own relaxation in HSE06 gained 0.04 eV at +4, 0.04 eV at +3, 0.05 eV at +2, 0.02 eV at +1, 0.00 eV at 0, 0.01 eV at −1 and 0.01 eV at −2.", "Of that relaxation, 0.05 eV is the correction for the cell's size, mostly for the ions' polarisation beyond it. The motion and its forces are only those within the cell. By the forces that set off that motion, the phonons' mean energy is 19 meV, and so the Huang–Rhys factor is 8.4. That makes the band 0.13 eV wide at half its height in the cold, and 0.22 eV at 300 K. The two states' parabolas cross 5.8 eV up, which is the classical barrier to capture without light. Any error in HSE06's gap passes into these energies. Stiff modes rule the phonons' mean energy, so the Huang–Rhys factor is a lower bound. This isn't the light of a transition within Pt's own d or f shells, which wasn't calculated. This hybrid's light, as it's calculated here, wasn't checked against measurement.", "Where Pt has a partly filled d or f shell, its levels are less sure, since its starting structures and spins come mostly from semilocal functionals, and a hybrid too can misplace such a shell."], "on DD-RSH-CAM": ["Our DFT code then relaxed the perfect cell and ten of the defect's structures in DD-RSH-CAM, on the same lattice but without dispersion forces. The perfect cell's atoms hardly moved. The valence-band top is the perfect cell's highest level, moved by DD-RSH-CAM's step from its k-point to the true top, and the gap of 2.8 eV is DD-RSH-CAM's by our DFT code. DD-RSH-CAM's share of exact exchange falls from 100% at short range to 13% at long range, which is the inverse of the crystal's electronic permittivity, and is half way between at 0.4 Å.", "At each structure's end our DFT code searched for a lower electronic state, with the net spin free. The atoms were held in that search, so it can miss a state that is lower only once they have moved. For the states that count it found none more than 0.03 eV lower.", "Last, this hybrid relaxed the defect straight from each supplied structure. At +2 that gave no clearly lower state that is counted.", "With r²SCAN+rVV10, VASP also relaxed the states that are stable or nearly so in a larger supercell, of 128 atoms whose images lie 17.2 Å apart, and corrected them likewise. That changed their energies by +0.06 eV at +1, +0.05 eV at 0, −0.03 eV at −1 and −0.14 eV at −2. DD-RSH-CAM wasn't run in that cell, and its energies at those charges are given the same changes. A still larger cell might move a level by up to as much again, either way. Any other charge takes the change of the nearest one that was repeated. But the hybrid's state takes +0.11 eV at +2 instead, which is r²SCAN+rVV10's change for another of its structures or spins.", "It takes more than one electron at once, but there the charge −1 lies 0.00 eV higher, so near that a negative U isn't shown.", "Counting from the valence-band top, the study from r²SCAN+rVV10's energies, in HSE06's gap of 2.3 eV, has (+1/0) at 0.33 eV; (0/−1) at 2.23 eV; (−1/−2) at 2.30 eV. That puts (+1/0) 2.00 eV, (0/−1) 0.10 eV and (−1/−2) 0.03 eV below HSE06's conduction-band bottom.", "At a charge of +1, with one unpaired electron and 63% of the atoms' spin on one Pt and two Te, it has 3 Zn at 2.60 to 2.65 Å and 3 Te at 2.61 to 2.67 Å. At a charge of 0, it has 3 Zn at 2.52 to 2.62 Å and 3 Te at 2.65 to 2.70 Å. At a charge of −2, it has 4 Zn at 2.44 to 2.48 Å and 2 Te at 2.66 Å, and one Zn atom has moved 1.3 Å towards it.", "At a charge of +2 it can rearrange, but the best such structure that was found misses being stable by 0.04 eV where it comes nearest: it has 4 Te at 2.77 Å and 4 Zn at 2.77 to 2.84 Å.", "The defect's own relaxation in DD-RSH-CAM gained 0.05 eV at +4, 0.05 eV at +3, 0.10 eV at +2, 0.04 eV at +1, 0.01 eV at 0, 0.03 eV at −1 and 0.03 eV at −2.", "At a charge of +1 the defect can capture an electron from the conduction-band bottom, which frees 2.47 eV. The atoms then move, by 2.4 amu^½ Å in mass-weighted distance, and give 0.17 eV to phonons, so the emission peaks at 2.29 eV. Of that relaxation, 0.05 eV is the correction for the cell's size, mostly for the ions' polarisation beyond it. The motion and its forces are only those within the cell. By the forces that set off that motion, the phonons' mean energy is 20 meV, and so the Huang–Rhys factor is 8.7. That makes the band 0.14 eV wide at half its height in the cold, and 0.23 eV at 300 K. The two states' parabolas cross 7.6 eV up, which is the classical barrier to capture without light. Any error in DD-RSH-CAM's gap passes into these energies. Stiff modes rule the phonons' mean energy, so the Huang–Rhys factor is a lower bound. This isn't the light of a transition within Pt's own d or f shells, which wasn't calculated. This hybrid's light, as it's calculated here, wasn't checked against measurement.", "Where Pt has a partly filled d or f shell, its levels are less sure, since its starting structures and spins come mostly from semilocal functionals, and a hybrid too can misplace such a shell. That near the conduction-band bottom, and at so high a charge, (0/−2) may not lie in the gap at all, given the error of the correction for the cell's size."]}, "run_times": ["HSE06 single point, with a search for lower states, in our DFT code (54 atoms): 16 s on one H200.", "HSE06 relaxation, with a search for lower states, in our DFT code (54 atoms): 15 s on one H200.", "HSE06 band edges of the host in our DFT code (2 atoms): 9 s on 16 vCPUs (AMD EPYC).", "HSE06 relaxation, with a search for lower states, in our DFT code, 10 runs (55 atoms): 271 to 3,125 s each on 8 vCPUs (AMD EPYC, Intel Xeon).", "DD-RSH-CAM single point, with a search for lower states, in our DFT code (54 atoms): 28 s on one H100.", "DD-RSH-CAM relaxation, with a search for lower states, in our DFT code (54 atoms): 15 s on one H200.", "DD-RSH-CAM band edges of the host in our DFT code (2 atoms): 7 s on 16 vCPUs (AMD EPYC).", "DD-RSH-CAM relaxation, with a search for lower states, in our DFT code, 10 runs (55 atoms): 412 to 7,701 s each on 8 vCPUs (AMD EPYC, Intel Xeon).", "HSE06 single point, with a search for lower states, in our DFT code (55 atoms): 391 s on 8 vCPUs (Intel Xeon).", "DD-RSH-CAM single point, with a search for lower states, in our DFT code (55 atoms): 416 s on 8 vCPUs (Intel Xeon).", "HSE06 single point of a reference in our DFT code (1 atoms): 9 s on 8 vCPUs (AMD EPYC).", "r²SCAN+rVV10 single point, with a search for lower states, in our DFT code, 5 runs (54 to 55 atoms): 69 to 176 s each on 8 vCPUs (AMD EPYC, Intel Xeon).", "r²SCAN+rVV10 single point of a reference in our DFT code (1 atoms): 4 s on 8 vCPUs (AMD EPYC).", "G₀W₀ of the host in our DFT code (2 atoms): 13 s on 16 vCPUs (Intel Xeon).", "G₀W₀ of a doped supercell in our DFT code, 2 runs (55 atoms): 100 to 107 s each on 16 vCPUs (AMD EPYC)."]}